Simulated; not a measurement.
{"formula": "C8H2ClIN2S2Se2", "space_group": "Pc", "property": "electric field gradients and quadrupole couplings", "method": {"name": "r²SCAN+rVV10", "program": "dft", "known_error": "In our tests on 74 crystals, 83 quadrupole couplings of various elements lay typically 10% from the measured ones, and within 25% four times in five, though small ones can be far off."}, "notes": ["The gradients are for atoms at rest. Vzz is the tensor's principal value of largest size. A coupling is the size of eQVzz/h, for the isotope's tabulated quadrupole moment Q (Stone, IAEA, INDC(NDS)-0833, 2021). A site's number counts its element's sites in the structure's order.", "Spin–orbit coupling is left out, which can move the gradients at and beside I. In our tests it moved some heavy elements' by next to nothing, and Bi's in Bi₂Se₃ by over half.", "Our tests had no ²H, and no ¹⁴N in a molecule. Where water or a CH₃, NH₃ or NH₄ group turns, a measured coupling is an average, and can be far smaller."], "caution": "Some of these results are doubtful; see the notes after them.", "structure": {"cell": {"a": 6.652, "b": 3.995, "c": 22.622, "beta": 100.06}, "sites": [["C", "2a", 0, 0.0327, 0], ["C", "2a", 0.0897, 0.2899, 0.6087], ["C", "2a", 0.1787, 0.4497, 0.6591], ["C", "2a", 0.248, 0.2755, 0.265], ["C", "2a", 0.4263, 0.2636, 0.245], ["C", "2a", 0.6629, 0.328, 0.9414], ["C", "2a", 0.8168, 0.0432, 0.0235], ["C", "2a", 0.8403, 0.314, 0.9176], ["H", "2a", 0.5272, 0.452, 0.9178], ["H", "2a", 0.8494, 0.423, 0.8743], ["N", "2a", 0.0094, 0.1629, 0.9469], ["N", "2a", 0.6503, 0.1871, 0.9945], ["Se", "2a", 0.2333, 0.1695, 0.5461], ["Se", "2a", 0.8122, 0.1536, 0.5991], ["S", "2a", 0.0422, 0.4491, 0.2168], ["S", "2a", 0.4355, 0.4225, 0.1734], ["I", "2a", 0.1946, 0.0917, 0.3469], ["Cl", "2a", 0.6489, 0.1028, 0.2836]], "relaxed_in": "r²SCAN+rVV10", "starting_structure": "a measured one from the Crystallography Open Database"}, "values": {"sites": {"C1": {"Vzz_1e21_V_per_m2": -1.47, "asymmetry": 0.69}, "C2": {"Vzz_1e21_V_per_m2": 2.56, "asymmetry": 0.29}, "C3": {"Vzz_1e21_V_per_m2": 2.41, "asymmetry": 0.04}, "C4": {"Vzz_1e21_V_per_m2": 1.8, "asymmetry": 0.11}, "C5": {"Vzz_1e21_V_per_m2": 2.81, "asymmetry": 0.28}, "C6": {"Vzz_1e21_V_per_m2": 2.6, "asymmetry": 0.91}, "C7": {"Vzz_1e21_V_per_m2": -1.53, "asymmetry": 0.7}, "C8": {"Vzz_1e21_V_per_m2": -2.5, "asymmetry": 0.96}, "H1": {"Vzz_1e21_V_per_m2": 2.8, "asymmetry": 0.08, "isotope": "2H", "quadrupole_coupling_size_MHz": 0.193, "highest_NQR_line_MHz": 0.149}, "H2": {"Vzz_1e21_V_per_m2": 2.8, "asymmetry": 0.08, "isotope": "2H", "quadrupole_coupling_size_MHz": 0.194, "highest_NQR_line_MHz": 0.149}, "N1": {"Vzz_1e21_V_per_m2": -8.83, "asymmetry": 0.19, "isotope": "14N", "quadrupole_coupling_size_MHz": 4.36, "highest_NQR_line_MHz": 3.48}, "N2": {"Vzz_1e21_V_per_m2": -9.74, "asymmetry": 0.25, "isotope": "14N", "quadrupole_coupling_size_MHz": 4.81, "highest_NQR_line_MHz": 3.91}, "Se1": {"Vzz_1e21_V_per_m2": -51.4, "asymmetry": 0.59}, "Se2": {"Vzz_1e21_V_per_m2": -50.5, "asymmetry": 0.61}, "S1": {"Vzz_1e21_V_per_m2": -22.7, "asymmetry": 0.87, "isotope": "33S", "quadrupole_coupling_size_MHz": 38.1, "highest_NQR_line_MHz": 21.3}, "S2": {"Vzz_1e21_V_per_m2": -22.7, "asymmetry": 0.82, "isotope": "33S", "quadrupole_coupling_size_MHz": 38.1, "highest_NQR_line_MHz": 21.1}, "I": {"Vzz_1e21_V_per_m2": 128, "asymmetry": 0.04, "isotope": "127I", "quadrupole_coupling_size_MHz": 2127, "highest_NQR_line_MHz": 638}, "Cl": {"Vzz_1e21_V_per_m2": 37.5, "asymmetry": 0.08, "Vzz_axis": "towards a neighbouring C", "isotope": "35Cl", "quadrupole_coupling_size_MHz": 74.0, "highest_NQR_line_MHz": 37.1}}}, "ground_state": {"method": "r²SCAN+rVV10", "program": "dft", "energy_above_hull_meV_per_atom": 431, "magnetic_order": "none"}, "notes_on_the_results": {"notes": ["Among the atoms of Cl, Vzz lies along 2 different directions.", "By Löwdin's projections, Cl's p orbital along the axis of Vzz holds 1.24 electrons, and the two across it 1.93 each on average. These counts move charge from anions to cations, so they compare only between sites with like neighbours, and to about 0.03 electron. In our tests such counts followed large changes of a gradient, but not always those of about 10%.", "Where the asymmetry is near 1, Vzz's sign and axis say little.", "The remaining notes are on the crystal's structure and ground state.", "Its volume ends 6% smaller than in the measured structure from which it began. The calculation leaves out thermal and zero-point expansion.", "In our tests on crystals of molecules, so narrow a gap in r²SCAN+rVV10 was typically 25 to 40% narrower than HSE06's, which may itself be too narrow."]}, "run_times": {"this_property": ["r²SCAN+rVV10 single point with electric field gradients (36 atoms, 80 k-points): 26 s on 16 vCPUs (AMD EPYC).", "r²SCAN+rVV10 single point (36 atoms, 80 k-points): 42 s on 16 vCPUs (AMD EPYC).", "Together these used 18 vCPU-minutes."]}}